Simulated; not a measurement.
{"formula": "BaEu2PtO5", "space_group": "P-4b2", "property": "magnetic ground state among collinear orders", "method": {"name": "r²SCAN", "program": "dft", "known_error": "On compounds whose moments are Eu's in our tests, it told rightly whether a magnet has a net moment or is an antiferromagnet in 40 of 65, gave a net moment to 25 of the 51 antiferromagnets, and gave moments to all 6 that have no magnetic order. Its competing phases and elements may have used one too. Put on one zero, their energies agreed within 0.13 meV per atom in nine of ten, but about one magnetic run in fifty ended in another state."}, "notes": ["The moments are spins alone, and a site's is that within a sphere whose radius is about 0.4 of its atom's shortest bond.", "A label such as O1 counts that element's sites, in the structure's order.", "The values with spin–orbit coupling rest on a further run, with no atom moved and the spins started along c. All the others leave it out.", "The polarisation is averaged over about 0.1 eV.", "r²SCAN can make the volume of a compound of divalent Eu 5% too small. It also binds trivalent Eu too weakly, by about 0.6 eV for each Eu atom beyond its usual error, in our test against measurement.", "r²SCAN can choose the wrong magnetic order in a metal."], "caution": "Some of these results are doubtful; see the notes after them.", "values": {"magnetic_order": "ferromagnetic", "kind_of_order_is_decided_in_this_method": true, "net_moment_μB_per_formula_unit": 12.0, "magnetisation_T": 1.06, "site_moments_μB": {"Eu": 6.08, "Pt": -0.14, "O1": -0.14, "O2": -0.08}, "spin_polarisation_at_fermi_level_percent": 100, "whole_band_gap_of_the_insulating_spin_eV": 3.36, "with_spin_orbit": {"sizes_of_spin_moments_μB": {"Eu": 6.05}, "net_spin_moment_μB_per_formula_unit": 12.0}, "without_it_on_the_same_k_points": {"sizes_of_spin_moments_μB": {"Eu": 6.08}, "net_spin_moment_μB_per_formula_unit": 12.0}, "list_of_orders": [{"order": "parallel spins", "energy_meV_per_magnetic_atom": 0}, {"order": "spins opposed in none of the Eu–Eu pairs at 3.35 Å, none at 4.94 Å and all at 5.90 Å", "energy_meV_per_magnetic_atom": 10.8}, {"order": "spins opposed in all of the Eu–Eu pairs at 3.35 Å, all at 4.94 Å and all at 5.90 Å", "energy_meV_per_magnetic_atom": 14.8}, {"order": "spins opposed in all of the Eu–Eu pairs at 3.35 Å, none at 4.94 Å and all at 5.90 Å", "energy_meV_per_magnetic_atom": 15.0}]}, "structure": {"cell": {"a": 6.7, "c": 5.905}, "sites": [["Ba", "2a", 0, 0, 0], ["Eu", "4h", 0.1767, 0.6767, 0.5], ["Pt", "2c", 0, 0.5, 0], ["O", "2b", 0, 0, 0.5], ["O", "8i", 0.1392, 0.3571, 0.2495]], "relaxed_in": "r²SCAN", "starting_structure": "a measured one from the Crystallography Open Database"}, "ground_state": {"method": "r²SCAN", "program": "dft", "energy_above_hull_meV_per_atom": 0}, "notes_on_the_results": {"notes": ["By their coarse meshes of k-points, the list's energies can be several meV off.", "The crystal's structure is within 0.1 Å of space group P4/mbm.", "Its Eu has a moment of about 6 μB, which marks it as trivalent, or nearly so. The real trivalent ion has no moment in its ground state, since its orbital moment, which is left out here, cancels its spin. r²SCAN also puts its one empty majority-spin 4f level at or just above the Fermi level, which closes any real gap or makes it far too narrow.", "The pairs that O bridges at over 140° are Eu–O–Eu at 4.94 Å (180°).", "This is the lowest state found from 11 collinear starts. The list's distances and energies, per Eu, are from rougher runs with fewer k-points, on the structure relaxed from parallel spins. With the two compared states relaxed and with the full k-points, the best other state lies 10.5 meV per Eu higher. The list leaves out further states, from +18.7 up.", "It is a half-metal, with its gap in the minority spin. r²SCAN puts europium's filled 4f states too high, which often closes a gap, and then makes its magnetic order and spin polarisation unreliable. In that functional the crystal's electrons nearly fill whole bands, so the real one may well be a semiconductor."]}}